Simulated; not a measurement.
{"formula": "SrPdCuGa2", "space_group": "P4/nmm", "property": "relaxed structure and formation energy", "method": {"name": "r²SCAN", "program": "dft", "known_error": "On alloys and other crystals with few anions or none in our tests, it missed measured formation enthalpies by 0.05 eV per atom and volumes by 1.5% on average. Its competing phases and elements may have used any of our builds. Put on one zero, their energies agreed within 0.13 meV per atom in nine of ten, but about one magnetic run in fifty ended in another state."}, "notes": ["A learned potential took the relaxation's first steps, and DFT finished it. No distortion of lower symmetry was looked for, except any that an order of spins or orbitals brings, so the crystal may be unstable against one.", "The hull is built from a list of measured and predicted phases of these elements, in the same method. Most of those were relaxed by a learned potential and then loosely by DFT, which in a few left the potential's cell as it was.", "In our tests the cohesive energies of 22 transition metals missed by 0.4 eV per atom on average, and a compound carries its elements' errors in proportion.", "The states at the Fermi level are averaged over about 0.1 eV.", "A label such as Ga1 counts that element's sites, in the structure's order.", "The formation energy is relative to fcc Sr (ferromagnetic in r²SCAN, unlike the real metal; the moments lower that metal by about 8 meV per Sr atom), fcc Pd (ferromagnetic in r²SCAN, unlike the real metal; the moments lower that metal by about 10 meV per Pd atom), fcc Cu and α-Ga.", "Our list of phases has no other structure of this formula, so none was compared."], "structure": {"origin_choice": 2, "cell": {"a": 4.24, "c": 10.651}, "sites": [["Sr", "2c", 0.25, 0.25, 0.2558], ["Pd", "2a", 0.75, 0.25, 0], ["Cu", "2c", 0.25, 0.25, 0.6279], ["Ga", "2b", 0.75, 0.25, 0.5], ["Ga", "2c", 0.25, 0.25, 0.8691]], "relaxed_in": "r²SCAN", "before_relaxation": {"source": "a calculated one from the Open Quantum Materials Database", "space_group": "P4/nmm", "origin_choice": 2, "cell": {"a": 4.371, "c": 10.365}, "sites": [["Sr", "2c", 0.25, 0.25, 0.2501], ["Pd", "2a", 0.75, 0.25, 0], ["Cu", "2c", 0.25, 0.25, 0.6281], ["Ga", "2b", 0.75, 0.25, 0.5], ["Ga", "2c", 0.25, 0.25, 0.8731]]}}, "values": {"formation_energy_eV_per_atom": -0.53, "energy_above_hull_meV_per_atom": 35, "cohesive_energy_eV_per_atom": 3.62, "band_gap_eV": 0.0, "states_at_fermi_level_per_eV_per_atom": 0.5, "unenhanced_sommerfeld_coefficient_mJ_per_K2_per_mol_of_atoms": 1.17, "density_g_per_cm3": 6.89, "volume_Å3_per_atom": 19.15, "magnetic_order": "none", "dimensions_of_bonding": 3, "is_polar": false, "nearest_neighbours_Å": {"Cu–Ga": 2.52, "Pd–Ga": 2.54, "Sr–Cu": 3.24}, "neighbours": {"Sr": "4 Cu at 3.24 Å, 8 Ga (4 at 3.28 and 4 at 3.36 Å) and 4 Pd at 3.45 Å", "Pd": "4 Ga at 2.54 Å, 4 Pd at 3.00 Å and 4 Sr at 3.45 Å [distorted cuboctahedron]", "Cu": "5 Ga (4 at 2.52 and 1 at 2.57 Å) and 4 Sr at 3.24 Å", "Ga1": "4 Cu at 2.52 Å, 4 Ga at 3.00 Å and 4 Sr at 3.36 Å [distorted cuboctahedron]", "Ga2": "4 Pd at 2.54 Å, 1 Cu at 2.57 Å and 4 Sr at 3.28 Å"}, "lowest_mixture_of_other_formulas": [{"formula": "SrGa2", "space_group": "P6/mmm", "share_of_atoms": 0.4, "formation_energy_eV_per_atom": -0.602, "structure_is_from": "the Materials Project"}, {"formula": "SrPd3Ga2", "space_group": "P6/mmm", "share_of_atoms": 0.4, "formation_energy_eV_per_atom": -0.812, "structure_is_from": "OQMD"}, {"formula": "Cu", "share_of_atoms": 0.2}], "energy_above_that_mixture_meV_per_atom": 35}, "notes_on_the_results": {"notes": ["No lower state came from starting with parallel or opposed spins."]}, "run_times": {"relaxation_and_ground_state": ["The learned potential PET-MAD, first guess at the structure, which DFT may not use (10 atoms): 15 s on 4 vCPUs (AMD EPYC).", "r²SCAN single point, 9 runs (10 atoms): from 12 s (192 k-points, light settings) to 26 s (192 k-points, spin-polarised, light settings) on 4 vCPUs (AMD EPYC), summing to 2.6 min.", "r²SCAN single point, 3 runs (20 atoms, spin-polarised, light settings): from 13 s (98 k-points) to 18 s (96 k-points) on 16 vCPUs (AMD EPYC), summing to 49 s.", "r²SCAN relaxation (10 atoms, 196 k-points, 6 steps): 28 s on 4 vCPUs (AMD EPYC).", "r²SCAN relaxation (10 atoms, 432 k-points, 5 steps): 17 s on 16 vCPUs (AMD EPYC).", "r²SCAN single point with band energies (10 atoms, 256 k-points, bands at 115 k-points): 13 s on 16 vCPUs (AMD EPYC).", "Together these used 34 vCPU-minutes."]}}